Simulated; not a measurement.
{"formula": "Cu2HgSiTe2Se2", "space_group": "Fmm2", "property": "surface energy and band edges", "of": {"face": "(0 0 1)", "terminations": ["half a plane of Cu, with 2 Se at 1.17 Å beneath it as cut", "half a plane of Cu, with 2 Te at 1.43 Å beneath it as cut"]}, "method": {"name": "r²SCAN+rVV10 on a slab", "program": "dft"}, "notes": ["The cut leaves half of one plane on each side, and a face that ends in a whole plane can have very different values.", "The cut breaks 5.6 Cu–Se (2.42 Å) and 5.6 Cu–Te (2.54 Å) bonds per nm², for the two new faces together.", "The slab's two sides differ, so its energy and stress are their means, and any pair of numbers is in the order of the terminations.", "The slab is bare and stoichiometric. A learned potential (PET-OMat) chose its cut.", "The values leave out spin–orbit coupling.", "The remaining notes are on the crystal's structure and ground state.", "r²SCAN+rVV10 puts Cu's and Ag's filled d levels too high, so such a compound's gap is typically 0.6 to 1.1 eV too narrow, and can close.", "With spin–orbit coupling a gap in r²SCAN+rVV10 is usually too narrow, so it needn't be nearer the real one than the gap without."], "caution": "Some of these results are doubtful; see the notes after them.", "structure": {"cell": {"a": 8.385, "b": 8.45, "c": 11.228}, "sites": [["Cu", "8b", 0.25, 0.25, 0], ["Hg", "4a", 0, 0, 0.2388], ["Si", "4a", 0, 0, 0.7257], ["Te", "8c", 0, 0.2257, 0.873], ["Se", "8d", 0.2225, 0, 0.6039]], "relaxed_in": "r²SCAN+rVV10", "starting_structure": "a calculated one from the Open Quantum Materials Database", "slab": {"atoms": 32, "thickness_A": 22.5, "surface_cell": {"a": 5.95, "b": 5.95, "gamma": 90.4}}}, "values": {"mean_surface_energy_J_per_m2": null, "ionisation_energy_eV": null, "electron_affinity_eV": null}, "ground_state": {"method": "r²SCAN+rVV10", "program": "dft", "energy_above_hull_meV_per_atom": 37, "magnetic_order": "none"}, "notes_on_the_results": {"notes": ["As cut, the slab seems to have an electric field inside, from a polar cut or from charge that passes between its sides, and it wasn't relaxed. Another termination of this face needn't have one. Such a field tilts a slab's levels, and makes its energy depend on its thickness. So its figures are unreliable, and none is given as a value."], "on_the_method": {"known_error": "None applies, since it gives no value."}}, "run_times": {"this_property": ["The learned potential PET-OMat, first guess at the structure, which DFT may not use (8 atoms): 8 s on 4 vCPUs (AMD EPYC).", "The learned potential PET-OMat, screening and relaxations of candidate slabs, 4 runs (at most 128 atoms): from 68 s (1 face) to 5.2 min (13 faces) on 16 vCPUs (AMD EPYC), summing to 10 min.", "r²SCAN+rVV10 single point, 26 runs: from 17 s (32 atoms, 6 k-points, cell with vacuum) to 4.1 min (64 atoms, 40 k-points, cell with vacuum) on 16 vCPUs (AMD EPYC), summing to 30 min.", "r²SCAN+rVV10 single point, 5 runs: from 14 s (8 atoms, 150 k-points) to 47 s (24 atoms, 9 k-points, cell with vacuum) on 4 vCPUs (AMD EPYC), summing to 2.3 min.", "r²SCAN+rVV10 relaxation in a fixed cell, 6 runs (cell with vacuum): from 49 s (24 atoms, 16 k-points, 7 steps) to 3.1 min (64 atoms, 12 k-points, 6 steps) on 16 vCPUs (AMD EPYC), summing to 11 min.", "r²SCAN+rVV10 single point with band energies, 3 runs (cell with vacuum): from 81 s (40 atoms, 16 k-points, bands at 20 k-points) to 3.9 min (64 atoms, 12 k-points, bands at 17 k-points) on 16 vCPUs (AMD EPYC), summing to 7.6 min.", "r²SCAN+rVV10 single point with band energies, 2 runs (8 atoms, bands at 1 k-point): 9 s (75 k-points) and 10 s (5×5×5 k-mesh) on 4 vCPUs (AMD EPYC).", "HSE06 single point with band energies (8 atoms, 75 k-points, bands at 1 k-point): 24 s on 16 vCPUs (AMD EPYC).", "HSE06 single point (8 atoms, 75 k-points): 37 s on 16 vCPUs (AMD EPYC).", "HSE06 single point with band energies (8 atoms, 75 k-points, bands at 4 k-points): 34 s on 16 vCPUs (AMD EPYC).", "HSE06 single point, 3 runs (cell with vacuum): from 90 s (24 atoms, 9 k-points) to 4.8 min (48 atoms, 6 k-points) on 16 vCPUs (AMD EPYC), summing to 8.1 min.", "Together these used 18 vCPU-hours.", "These runs were for 7 cuts of its faces together."]}}